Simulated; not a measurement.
{"formula": "Cu2InCl6", "space_group": "C2/c", "property": "plasma frequency and Fermi velocity", "method": {"name": "r²SCAN+U+rVV10 (U = 3 eV on Cu)", "program": "The DFT code and BoltzTraP2 26.3.1", "known_error": "In our tests on 28 metals, its plasma frequencies missed the measured ones by 13% in the median and were mostly too high, most of all in the magnets Fe and FeSn, at 1.7 and 2.6 times the measured."}, "notes": ["These figures depend on the U, and this method can leave a real Mott insulator metallic.", "These are the figures of the magnetic order that is given, and can change much with that order.", "The remaining notes are on the crystal's structure and ground state.", "r²SCAN+U+rVV10 can choose the wrong magnetic order, or give one to a crystal that really has none."], "caution": "Some of these results are doubtful; see the notes after them.", "structure": {"cell": {"a": 12.131, "b": 11.336, "c": 6.216, "beta": 101.69}, "sites": [["Cu", "8f", 0.1249, 0.0786, 0.2518], ["In", "4e", 0, 0.4049, 0.25], ["Cl", "8f", 0.1204, 0.4278, 0.6297], ["Cl", "8f", 0.1307, 0.2616, 0.1301], ["Cl", "8f", 0.1187, 0.0966, 0.606]], "relaxed_in": "r²SCAN+U+rVV10 (U = 3 eV on Cu)", "starting_structure": "a calculated one from the Alexandria database"}, "values": {"plasma_frequency_eV": null, "rms_fermi_velocity_1e5_m_per_s": null, "resistivity_times_mean_free_path_1e-16_ohm_m2": null, "spin_polarisation_of_current_percent": null}, "ground_state": {"method": "r²SCAN+U+rVV10", "program": "dft", "energy_above_hull_meV_per_atom": 62, "magnetic_order": "ferromagnetic", "kind_of_order_is_decided_in_this_method": false}, "notes_on_the_results": {"notes": ["The sums over the Fermi surface are at 300 K, without spin–orbit coupling. The plasma frequency is Drude's, unscreened. All electrons are taken to have one mean free path λ, which isn't calculated. Correlations that make electrons heavier are left out. The figures below failed a check, so they are only a guide, and aren't given as values.", "The plasma frequency is 1.60 eV along c, 0.14 along b and 0.06 normal to the bc plane, with a root mean square of 0.93. The root-mean-square velocity is 2.67 × 10⁵ m/s.", "The resistivity times λ is 57.2 × 10⁻¹⁶ Ω m² along c, 3400 along b and 21000 normal to the bc plane, with a harmonic mean of 168. A product of over 999 isn't given as a value, since it is only rough, and the k-mesh's noise can make it far too low.", "The mean plasma frequency is 0.00 eV for the majority spin and 0.93 eV for the minority spin, which add in squares. In these sums the two spins have 0.00 and 0.11 states per eV and atom. With one relaxation time, the current's spin polarisation is 100%, in favour of the minority spin.", "These figures aren't settled: between the two densest k-meshes that were used, the lowest, the middle and the highest plasma frequency differ by 0.00, 0.09 and 0.22 eV, and their root mean square by 14%.", "A plasma frequency under 0.2 eV may be mostly the k-mesh's noise.", "These figures fail our check of the slopes at some points, where the interpolated ones are about 7% too shallow.", "The remaining notes are on the crystal's structure and ground state.", "The magnetic order is undecided, since the lowest states are too close to rank with confidence.", "The crystal comes out as a metal with its U, which suits insulators: a U favours moments, and an order of charges or orbitals that would open a gap can be missed."]}, "run_times": {"this_property": ["r²SCAN+U+rVV10 single point with band energies, 41 runs (18 atoms, 96 k-points, spin-polarised): from 40 s (bands at 367 k-points) to 3.8 min (bands at 387 k-points) on 16 vCPUs, summing to 73 min.", "BoltzTraP2, band interpolation and Boltzmann transport, 5 runs (18 atoms, 4 bands): from 3 s (60 irreducible k-points) to 39 s (2,938 irreducible k-points) on 4 vCPUs (Intel Xeon), summing to 53 s.", "BoltzTraP2, band interpolation and Boltzmann transport (18 atoms, 4 bands, 8,114 irreducible k-points): 2.5 min on 32 vCPUs (Intel Xeon).", "Together these used 21 vCPU-hours."]}}